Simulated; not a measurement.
{"formula": "MgZn2IrO6", "space_group": "R3", "property": "electronic permittivity and Born charges", "method": {"name": "HSE06 perturbation theory, with the ions held, on the structure from r²SCAN, in its magnetic order and averaged over that order's domains", "program": "dft", "known_error": "In our tests of HSE06 on 15 magnetic insulators, beside four in which it gave no value or didn't finish, the electronic permittivity was typically 6% from the measured one, and no crystal's mean error was much over 10%, except in two compounds of Eu, whose values were 20 and 51% too high, but no tested crystal had a moment on a 4d or 5d metal."}, "notes": ["The indices and the reflectance, at normal incidence, hold well below the gap and above the vibrations, and the polarisability is by Clausius and Mossotti's relation. A single permittivity is a mean over directions, and the single index and the reflectance follow from the mean electronic permittivity. The principal indices are listed lowest first, and the birefringence is their spread.", "Tensors have x along a and y in the plane of a and b, and a Born tensor is that of the atom at its site's listed position, with a row for each direction of the field. An element's sites are numbered in the structure's order.", "The structure's stability wasn't tested in HSE06.", "The values leave out spin–orbit coupling.", "The remaining notes are on the crystal's structure and ground state.", "With spin–orbit coupling a gap in r²SCAN is usually too narrow, so it needn't be nearer the real one than the gap without.", "The magnetic orders were compared without spin–orbit coupling, which is strong on Ir, and can change which is lowest.", "r²SCAN can choose the wrong magnetic order, or give one to a crystal that really has none."], "caution": "Some of these results are doubtful; see the notes after them.", "values": {"electronic_permittivity": 6.85, "refractive_index": 2.62, "principal_refractive_indices": [2.541, 2.654, 2.654], "birefringence": 0.114, "reflectance_below_the_gap": 0.2, "electronic_polarisability_Å3_per_formula_unit": 16.5, "electronic_permittivity_tensor": [[7.05, 0, 0], [0, 7.05, 0], [0, 0, 6.46]], "born_charges_e": [{"site": "Mg", "mean": 2.98, "tensor": [[2.82, 0.86, 0], [-0.86, 2.82, 0], [0, 0, 3.3]]}, {"site": "Zn1", "mean": 2.3, "tensor": [[2.9, -0.19, 0], [0.19, 2.9, 0], [0, 0, 1.09]]}, {"site": "Zn2", "mean": 2.67, "tensor": [[2.33, -0.76, 0], [0.76, 2.33, 0], [0, 0, 3.37]]}, {"site": "Ir", "mean": 7.17, "tensor": [[7.41, 0.44, 0], [-0.44, 7.41, 0], [0, 0, 6.69]]}, {"site": "O1", "mean": -2.44, "tensor": [[-1.74, 0.47, -0.62], [0.56, -2.96, 0.86], [-0.68, 0.65, -2.63]]}, {"site": "O2", "mean": -2.6, "tensor": [[-2.22, -0.99, -0.66], [-0.85, -3.39, -1.01], [-0.76, -1.15, -2.19]]}]}, "structure": {"cell": {"a": 5.157, "c": 13.647}, "sites": [["Mg", "3a", 0, 0, 0], ["Zn", "3a", 0, 0, 0.2212], ["Zn", "3a", 0, 0, 0.718], ["Ir", "3a", 0, 0, 0.5046], ["O", "9b", 0.0148, 0.7121, 0.5932], ["O", "9b", 0.0348, 0.3361, 0.0973]], "relaxed_in": "r²SCAN", "starting_structure": "a calculated one from the Alexandria database"}, "ground_state": {"method": "r²SCAN", "program": "dft", "energy_above_hull_meV_per_atom": 53, "magnetic_order": "antiferromagnetic", "kind_of_order_is_decided_in_this_method": false}, "notes_on_the_results": {"notes": ["Where the gap without exact exchange is narrow or closed, as it is here, HSE06's electronic permittivity can be far off.", "The remaining notes are on the crystal's structure and ground state.", "The magnetic order is undecided, since the states that were compared may fill their orbitals differently.", "Without a U, the gap in r²SCAN of a compound with moments on an open d shell can be several times too narrow."]}, "run_times": {"this_property": ["HSE06 single point (20 atoms, 36 k-points, spin-polarised): 66 s on 16 vCPUs (Intel Xeon).", "HSE06 DFPT permittivity and Born charges with their ground state (20 atoms, 36 k-points, further k-points of its own for the field's response, spin-polarised): 10 min on 32 vCPUs (Intel Xeon).", "Together these used 5.7 vCPU-hours."]}}